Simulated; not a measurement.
{"formula": "MgS", "space_group": "P6_3mc", "property": "electric field gradients and quadrupole couplings", "method": {"name": "r²SCAN", "program": "dft", "known_error": "In our tests on 74 crystals, 83 quadrupole couplings of various elements lay typically 10% from the measured ones, and within 25% four times in five, though small ones can be far off."}, "notes": ["The gradients are for atoms at rest. Vzz is the tensor's principal value of largest size. A coupling is the size of eQVzz/h, for the isotope's tabulated quadrupole moment Q (Stone, IAEA, INDC(NDS)-0833, 2021). A site's number counts its element's sites in the structure's order.", "The remaining notes are on the crystal's structure and ground state.", "The gap in r²SCAN is typically 20 to 30% too narrow, by our tests."], "structure": {"cell": {"a": 4.015, "c": 13.002}, "sites": [["Mg", "2a", 0, 0, 0], ["Mg", "2b", "1/3", "2/3", 0.2491], ["S", "2a", 0, 0, 0.311], ["S", "2b", "1/3", "2/3", 0.0607]], "relaxed_in": "r²SCAN", "starting_structure": "a calculated one from the Alexandria database"}, "values": {"sites": {"Mg1": {"Vzz_1e21_V_per_m2": 0.131, "asymmetry": 0.0, "Vzz_axis": "along c (towards a neighbouring S)", "isotope": "25Mg", "quadrupole_coupling_size_MHz": 0.63, "highest_NQR_line_MHz": 0.189}, "Mg2": {"Vzz_1e21_V_per_m2": 0.0}, "S1": {"Vzz_1e21_V_per_m2": 0.031, "asymmetry": 0.0, "isotope": "33S", "quadrupole_coupling_size_MHz": 0.052, "highest_NQR_line_MHz": 0.026}, "S2": {"Vzz_1e21_V_per_m2": -0.166, "asymmetry": 0.0, "isotope": "33S", "quadrupole_coupling_size_MHz": 0.278, "highest_NQR_line_MHz": 0.139}}}, "ground_state": {"method": "r²SCAN", "program": "dft", "energy_above_hull_meV_per_atom": 27, "magnetic_order": "none"}, "notes_on_the_results": {"notes": ["At Mg2, Vzz is under 0.005 in size, and is counted as zero.", "The remaining notes are on the crystal's structure and ground state.", "The crystal lies 27 meV per atom above another structure of this formula, a measured one (COD 9008672) in space group Fm-3m."]}, "run_times": {"this_property": ["r²SCAN single point with electric field gradients (8 atoms, 243 k-points): 6 s on 4 vCPUs (AMD EPYC)."]}}